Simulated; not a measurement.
{"formula": "SnW(PO4)2", "space_group": "C2/m", "property": "infrared spectrum", "method": {"name": "r²SCAN+U (U = 3 eV on W), from the harmonic vibrations at Γ and the Born charges, with those charges from Berry phases, and with the electronic permittivity in HSE06", "program": "dft", "known_error": "In our tests of r²SCAN on 200 measured infrared and Raman lines of 41 crystals, half of the frequencies were within 1.6% and nine in ten within 7%, soft ones worst, but no intensity was compared with a measurement; none of those tests was on a magnet."}, "notes": ["In our tests HSE06's electronic permittivity was 5% below the measured one in MnO, and 7 to 25% below PBEsol+U's in four oxides.", "By symmetry, the optical modes are 9Ag + 6Bg, seen in Raman spectra alone; and 7Au + 11Bu, seen in infrared spectra alone.", "Only a few kinds of bond are examined in naming a mode's motion, so it may also stretch others.", "The magnetic order has less symmetry than the atoms, and the modes are averaged over its domains, so any splitting that it causes is left out.", "The lines are at their harmonic, transverse frequencies, and a negative one is imaginary. Stability away from Γ wasn't calculated. Intensities are areas, averaged over directions and for a mole of the formula as it's written. A relative one has the largest as 100, and is null where symmetry forbids the line. Brackets give the direction of the field that is absorbed. Only the main shares of the kinetic energy are given.", "The values leave out spin–orbit coupling.", "The remaining notes are on the crystal's structure and ground state.", "The gap in r²SCAN+U may be too narrow, but a U on Mo or W can also open a gap in a crystal that is really a metal.", "The magnetic orders were compared without spin–orbit coupling, which is strong on W, and can change which is lowest.", "r²SCAN+U can choose the wrong magnetic order, or give one to a crystal that really has none."], "caution": "Some of these results are doubtful; see the notes after them.", "values": {"infrared_active_lines": 18, "strongest_line_cm-1": null, "as_calculated_for_the_unstable_structure": {"strongest_line_cm-1": 936, "its_intensity_km_per_mol": 3330, "total_intensity_km_per_mol": 12358, "highest_polar_longitudinal_frequency_cm-1": 1173, "lines": [{"frequency_cm-1": -239, "symmetry": "Bg", "relative_intensity": null, "raman_active": true, "kinetic_energy": "O 100%", "motion": "turns PO₄ groups"}, {"frequency_cm-1": -64, "symmetry": "Bu (⊥ b)", "relative_intensity": 12, "raman_active": false, "kinetic_energy": "Sn 69%, O 19%"}, {"frequency_cm-1": 25, "symmetry": "Au (∥ b)", "relative_intensity": 4, "raman_active": false, "kinetic_energy": "Sn 69%, O 19%"}, {"frequency_cm-1": 86, "symmetry": "Bu (⊥ b)", "relative_intensity": 11, "raman_active": false, "kinetic_energy": "Sn 68%, O 18%"}, {"frequency_cm-1": 106, "symmetry": "Au (∥ b)", "relative_intensity": 0, "raman_active": false, "kinetic_energy": "O 79%", "motion": "turns PO₄ groups"}, {"frequency_cm-1": 125, "symmetry": "Bg", "relative_intensity": null, "raman_active": true, "kinetic_energy": "O 100%", "motion": "turns PO₄ groups"}, {"frequency_cm-1": 144, "symmetry": "Ag", "relative_intensity": null, "raman_active": true, "kinetic_energy": "O 78%, P 22%", "motion": "shifts PO₄ groups"}, {"frequency_cm-1": 152, "symmetry": "Bu (⊥ b)", "relative_intensity": 5, "raman_active": false, "kinetic_energy": "O 70%, W 17%"}, {"frequency_cm-1": 201, "symmetry": "Au (∥ b)", "relative_intensity": 3, "raman_active": false, "kinetic_energy": "O 87%", "motion": "turns PO₄ groups"}, {"frequency_cm-1": 206, "symmetry": "Bg", "relative_intensity": null, "raman_active": true, "kinetic_energy": "O 75%, P 25%", "motion": "shifts PO₄ groups"}, {"frequency_cm-1": 216, "symmetry": "Ag", "relative_intensity": null, "raman_active": true, "kinetic_energy": "O 71%, P 29%", "motion": "shifts PO₄ groups"}, {"frequency_cm-1": 241, "symmetry": "Bu (⊥ b)", "relative_intensity": 10, "raman_active": false, "kinetic_energy": "W 50%, O 34%"}, {"frequency_cm-1": 268, "symmetry": "Au (∥ b)", "relative_intensity": 11, "raman_active": false, "kinetic_energy": "O 72%, W 25%"}, {"frequency_cm-1": 341, "symmetry": "Bu (⊥ b)", "relative_intensity": 12, "raman_active": false, "kinetic_energy": "O 55%, W 34%"}, {"frequency_cm-1": 365, "symmetry": "Ag", "relative_intensity": null, "raman_active": true, "kinetic_energy": "O 84%, P 16%"}, {"frequency_cm-1": 404, "symmetry": "Bu (⊥ b)", "relative_intensity": 11, "raman_active": false, "kinetic_energy": "O 94%", "motion": "bends PO₄ groups"}, {"frequency_cm-1": 422, "symmetry": "Ag", "relative_intensity": null, "raman_active": true, "kinetic_energy": "O 97%", "motion": "bends PO₄ groups"}, {"frequency_cm-1": 429, "symmetry": "Bg", "relative_intensity": null, "raman_active": true, "kinetic_energy": "O 100%", "motion": "bends PO₄ groups"}, {"frequency_cm-1": 435, "symmetry": "Au (∥ b)", "relative_intensity": 3, "raman_active": false, "kinetic_energy": "O 98%", "motion": "bends PO₄ groups"}, {"frequency_cm-1": 518, "symmetry": "Bu (⊥ b)", "relative_intensity": 9, "raman_active": false, "kinetic_energy": "O 73%, P 27%", "motion": "bends PO₄ groups"}, {"frequency_cm-1": 528, "symmetry": "Ag", "relative_intensity": null, "raman_active": true, "kinetic_energy": "O 71%, P 29%", "motion": "bends PO₄ groups"}, {"frequency_cm-1": 541, "symmetry": "Bg", "relative_intensity": null, "raman_active": true, "kinetic_energy": "O 75%, P 25%", "motion": "bends PO₄ groups"}, {"frequency_cm-1": 555, "symmetry": "Au (∥ b)", "relative_intensity": 6, "raman_active": false, "kinetic_energy": "O 56%, P 40%", "motion": "bends PO₄ groups"}, {"frequency_cm-1": 639, "symmetry": "Bu (⊥ b)", "relative_intensity": 13, "raman_active": false, "kinetic_energy": "O 66%, P 31%", "motion": "bends PO₄ groups"}, {"frequency_cm-1": 663, "symmetry": "Ag", "relative_intensity": null, "raman_active": true, "kinetic_energy": "O 75%, P 25%", "motion": "bends PO₄ groups"}, {"frequency_cm-1": 804, "symmetry": "Bg", "relative_intensity": null, "raman_active": true, "kinetic_energy": "O 50%, P 50%", "motion": "stretches P–O antisymmetrically"}, {"frequency_cm-1": 927, "symmetry": "Bu (⊥ b)", "relative_intensity": 80, "raman_active": false, "kinetic_energy": "O 67%, P 33%", "motion": "stretches P–O antisymmetrically"}, {"frequency_cm-1": 936, "symmetry": "Au (∥ b)", "relative_intensity": 100, "raman_active": false, "kinetic_energy": "O 62%, P 38%", "motion": "stretches P–O antisymmetrically"}, {"frequency_cm-1": 967, "symmetry": "Ag", "relative_intensity": null, "raman_active": true, "kinetic_energy": "O 73%, P 27%", "motion": "stretches P–O antisymmetrically"}, {"frequency_cm-1": 987, "symmetry": "Bu (⊥ b)", "relative_intensity": 27, "raman_active": false, "kinetic_energy": "O 95%", "motion": "stretches P–O"}, {"frequency_cm-1": 1023, "symmetry": "Ag", "relative_intensity": null, "raman_active": true, "kinetic_energy": "O 94%", "motion": "stretches P–O"}, {"frequency_cm-1": 1091, "symmetry": "Bu (⊥ b)", "relative_intensity": 54, "raman_active": false, "kinetic_energy": "O 59%, P 41%", "motion": "stretches P–O antisymmetrically"}, {"frequency_cm-1": 1179, "symmetry": "Ag", "relative_intensity": null, "raman_active": true, "kinetic_energy": "O 57%, P 43%", "motion": "stretches P–O antisymmetrically"}]}}, "structure": {"cell": {"a": 8.071, "b": 5.328, "c": 7.459, "beta": 92.21}, "sites": [["Sn", "2a", 0, 0, 0], ["W", "2c", 0, 0, 0.5], ["P", "4i", 0.364, 0, 0.7217], ["O", "4i", 0.24, 0, 0.5588], ["O", "4i", 0.2903, 0, 0.9039], ["O", "8j", 0.0269, 0.2614, 0.2983]], "relaxed_in": "r²SCAN+U (U = 3 eV on W)", "starting_structure": "a calculated one from the Alexandria database"}, "ground_state": {"method": "r²SCAN+U", "program": "dft", "energy_above_hull_meV_per_atom": 39, "magnetic_order": "antiferromagnetic"}, "notes_on_the_results": {"notes": ["No line or strength counts as a value, since the structure is unstable.", "The Born charges, as means over directions and each element's atoms, are 3.62 for Sn, 4.93 for W, 4.18 for P and −2.11 for O. A line's dipole needn't follow from the mean Born charges, since their principal values run from 2.74 to 4.67 for Sn and from −3.99 to −0.95 for O.", "An imaginary frequency means that in r²SCAN+U the crystal would distort along that vibration. Moving the atoms along the vibration at 239i cm⁻¹ would lower the space group to P-1.", "The remaining notes are on the crystal's structure and ground state.", "The lowest calculated mixture of competing phases rests on the fitted energy of W, with which that metal's compounds are usually off by 0.1 eV for each of its atoms, and seldom by over 0.3. Alloys and other metal-rich compounds of W are left out in r²SCAN+U, and one of them might lower the mixture."]}, "run_times": {"this_property": ["r²SCAN+U finite-difference Γ-point phonons with their ground state (24 atoms, 54 k-points, spin-polarised): 84 min on 16 vCPUs (AMD EPYC).", "r²SCAN+U single point with Berry-phase polarisation, 37 runs (24 atoms, 96 k-points, spin-polarised): 23 to 99 s each on 16 vCPUs, summing to 30 min.", "HSE06 single point (24 atoms, 16 k-points, spin-polarised): 8.7 min on 16 vCPUs (Intel Xeon).", "HSE06 DFPT permittivity and Born charges with their ground state (24 atoms, 16 k-points, spin-polarised): 13 min on 32 vCPUs (Intel Xeon).", "Together these used 40 vCPU-hours."]}}